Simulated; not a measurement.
{"formula": "Ba3Fe2WO9", "space_group": "P-3m1", "property": "lattice thermal conductivity", "of": {"temperature_K": 600}, "method": {"name": "the phonons' Boltzmann equation with three-phonon, four-phonon and isotope scattering but none by spins, and wave-like tunnelling between branches, on forces from r²SCAN+U", "program": "The DFT code, phono3py 4.13 and FourPhonon 1.3, with our own scripts for the force constants", "known_error": "In our test of r²SCAN near 300 K on 7 crystals with such strongly damped phonons, it was typically a factor of 1.4 from the measured value, and mostly too low. None of those was a metal or a magnet, or held hydrogen."}, "notes": ["The crystal is taken as perfectly ordered, and any mixing of its elements on one kind of site, as in a solid solution, would usually lower the conductivity, and greatly if their masses differ widely.", "The conductivity is a mean over directions, for the perfect lattice as it is at 0 K, whether or not that survives to this temperature.", "The force constants were fitted to the forces in 84 randomly displaced supercells, with Born charges found by perturbation theory with PBEsol+U, on the crystal as relaxed in that, with a U of 3.5 eV on Fe and 6.2 eV on W.", "The forces are those of the antiferromagnetic state that was calculated, at 0 K. Heat that the spins carry is left out, and so is their scattering of phonons. That scattering would lower the lattice's part, above all where the spins are disordered. In our test at 300 K, MnF₂, MnO and MnTe, and NiO and Fe₂O₃ with a U, came out at 0.7 to 1.4 times their measured conductivities, but Cr₂O₃ at 3.4 times.", "The strongest bonds set the cubic forces' share, which says little of a loosely held atom.", "The carriers' medians are weighted by the heat that each mode carries, and that of the free path needn't be the product of the other two. These medians follow whichever modes still carry the heat, so more scattering can raise them.", "Branches are counted from the lowest at each wavevector.", "The phonons' mesh has 567 wavevectors, and a listed mode's share of the heat is that of all its equivalent wavevectors together. The modes nearest Γ also stand for the longer waves that the mesh misses, so their shares, and those of the lowest frequencies, depend on the mesh.", "Tunnelling between branches is in the conductivity, and is left out of the shares of the heat and of the medians.", "An element's sites are numbered in the order in which the structure lists them.", "The heat capacity and the diffusivity too are the vibrations' alone.", "Wavevectors q are in the reciprocal axes of the conventional cell.", "The values leave out spin–orbit coupling.", "The remaining notes are on the crystal's structure and ground state.", "In our tests on oxides, the gap in r²SCAN with a U missed measured ones by 0.5 eV on average, and was about as often too wide as too narrow.", "r²SCAN+U can choose the wrong magnetic order, or give one to a crystal that really has none."], "caution": "Some of these results are doubtful; see the notes after them.", "values": {"conductivity_W_per_m_K": 2.6, "conductivity_by_axis_W_per_m_K": {"a": 2.5, "b": 2.5, "c": 2.7}, "isotopically_pure_conductivity_W_per_m_K": 2.6, "conductivity_in_100_nm_grains_W_per_m_K": 2.2, "conductivity_by_axis_within_one_100_nm_grain_W_per_m_K": {"a": 2.2, "b": 2.2, "c": 2.4}, "frequency_below_which_heat_is_carried_in_100_nm_grains_cm-1": {"50%": 75, "90%": 323}, "percent_of_heat_by_the_lowest_three_branches_in_100_nm_grains": 60, "lattice_thermal_diffusivity_mm2_per_s": 0.87, "isochoric_heat_capacity_MJ_per_m3_K": 2.96, "heat_carriers": {"median_free_path_nm": 9.3, "median_speed_km_per_s": 2.8, "median_lifetime_ps": 3.0, "percent_of_heat_capacity_that_carries_half_the_heat": 0.92}, "frequency_below_which_heat_is_carried_cm-1": {"50%": 65, "90%": 303}, "percent_of_heat_by_frequency_cm-1": {"0 to 50": 37, "50 to 100": 32, "100 to 150": 6, "150 to 200": 7, "200 to 250": 4, "250 to 300": 4, "300 to 350": 4, "350 to 400": 2, "over 400": 4}, "percent_of_heat_by_branch": {"1": 18, "2": 28, "3": 21, "4": 2, "5": 1, "6": 1, "7 to 45": 29}, "modes_that_carry_the_most_heat": [{"branch": 3, "at": "q = (1/9, 0, 0)", "equivalent_wavevectors": 6, "frequency_cm-1": 45, "speed_km_per_s": 5.8, "lifetime_ps": 10, "percent_of_heat": 7.4}, {"branch": 2, "at": "q = (1/9, 0, 0)", "equivalent_wavevectors": 6, "frequency_cm-1": 25, "speed_km_per_s": 3.4, "lifetime_ps": 17, "percent_of_heat": 4.3}, {"branch": 3, "at": "q = (0, 0, 1/7)", "equivalent_wavevectors": 2, "frequency_cm-1": 42, "speed_km_per_s": 6.1, "lifetime_ps": 14, "percent_of_heat": 3.6}, {"branch": 2, "at": "q = (1/9, 0, 1/7)", "equivalent_wavevectors": 6, "frequency_cm-1": 36, "speed_km_per_s": 3.7, "lifetime_ps": 14, "percent_of_heat": 3.4}, {"branch": 2, "at": "q = (0, 1/9, 1/7)", "equivalent_wavevectors": 6, "frequency_cm-1": 37, "speed_km_per_s": 3.4, "lifetime_ps": 14, "percent_of_heat": 3.0}, {"branch": 1, "at": "q = (0, 1/9, 1/7)", "equivalent_wavevectors": 6, "frequency_cm-1": 37, "speed_km_per_s": 3.6, "lifetime_ps": 12, "percent_of_heat": 2.9}, {"branch": 3, "at": "q = (1/9, 0, 1/7)", "equivalent_wavevectors": 6, "frequency_cm-1": 59, "speed_km_per_s": 5.4, "lifetime_ps": 5.3, "percent_of_heat": 2.7}, {"branch": 1, "at": "q = (1/9, 0, 0)", "equivalent_wavevectors": 6, "frequency_cm-1": 21, "speed_km_per_s": 2.9, "lifetime_ps": 10, "percent_of_heat": 1.8}], "heat_capacity_weighted_anharmonic_linewidth_percent_of_frequency": 5.0, "cubic_forces_at_classical_thermal_displacements_percent_of_harmonic": 22, "four_phonon_percent_of_heat_carrying_phonons_scattering": 12, "tunnelling_percent_of_conductivity": 26}, "structure": {"cell": {"a": 5.712, "c": 7.024}, "sites": [["Ba", "1a", 0, 0, 0], ["Ba", "2d", "1/3", "2/3", 0.3281], ["Fe", "2d", "1/3", "2/3", 0.8524], ["W", "1b", 0, 0, 0.5], ["O", "3e", 0.5, 0, 0], ["O", "6i", 0.1598, 0.8402, 0.6579]], "relaxed_in": "r²SCAN+U (U = 2.5 eV on Fe and 3 eV on W)", "starting_structure": "a calculated one from the Alexandria database"}, "ground_state": {"method": "r²SCAN+U", "program": "dft", "energy_above_hull_meV_per_atom": 0, "magnetic_order": "antiferromagnetic"}, "notes_on_the_results": {"notes": ["The conductivity would be 10% higher without four-phonon scattering, and unchanged in the relaxation-time approximation.", "Our own correction for the longest sound waves, which phono3py's mesh samples poorly, gives 10% of the conductivity.", "The grains' walls are taken to scatter every phonon. The conductivity in grains includes 0.65 W/(m K) of tunnelling, which was calculated again with the walls' scattering added to the modes' widths. The values by axis within one grain include tunnelling.", "Tunnelling isn't calculated again for the mean values without four-phonon scattering and with one isotope of each element, but is held at 0.65 W/(m K).", "By the fitted force constants, the lowest optical mode at Γ is 96 cm⁻¹, moving the atoms mostly perpendicular to c, with 57% of its kinetic energy on Ba (48% on Ba1), 14% on O (11% on O2), 14% on Fe and 14% on W; and the lowest mode of the waves that double the cell, at A, is 62 cm⁻¹, moving the atoms mostly perpendicular to c, with 50% of its kinetic energy on Ba (50% on Ba2), 33% on W and 16% on O (16% on O2). A mode can be low because its atoms are heavy, so these shares needn't show which atom is held most loosely.", "At 600 K its phonons are strongly damped. Heat then also shifts their frequencies, which is left out, and can change the value by a third or more.", "A separate calculation of its harmonic spectrum, by frozen waves, found no imaginary mode at its own wavevectors."]}, "run_times": {"this_property": ["Drawing of randomly displaced supercells: 2 s on 4 vCPUs (AMD EPYC).", "r²SCAN+U single point, 88 runs (spin-polarised): from 10 s (45 atoms, 6 k-points) to 56 s (60 atoms, 2×2×2 k-mesh) on 16 vCPUs, summing to 41 min.", "PBEsol+U single point, 2 runs (15 atoms, spin-polarised): 19 s (4×4×4 k-mesh) and 46 s (243 k-points) on 4 vCPUs (Intel Xeon).", "PBEsol+U relaxation (15 atoms, 4×4×4 k-mesh, spin-polarised, 6 steps): 40 s on 4 vCPUs (Intel Xeon).", "PBEsol+U single point with band energies (15 atoms, 243 k-points, bands at 39 k-points, spin-polarised): 24 s on 16 vCPUs (Intel Xeon).", "PBEsol+U single point with band energies (15 atoms, 243 k-points, bands at 18 k-points, spin-polarised): 58 s on 4 vCPUs (Intel Xeon).", "PBEsol+U DFPT permittivity and Born charges with their ground state (15 atoms, 100 k-points, further k-points of its own for the field's response, spin-polarised): 50 s on 16 vCPUs (Intel Xeon).", "phono3py and FourPhonon, phonon Boltzmann transport with three-phonon scattering and randomly sampled four-phonon processes, after a fit of force constants to given forces (15 atoms, 567 three-phonon q-points): 5.0 min on 16 vCPUs (AMD EPYC).", "Together these used 13 vCPU-hours."]}}